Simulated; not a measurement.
{"formula": "Al2O3", "space_group": "C2/m", "property": "point defect", "of": {"defect": "Cl on O's site", "site": ["O", "4i", 0.1606, 0, 0.6089]}, "method": {"name": "HSE06 supercell at one k-point, with the atoms relaxed from where r²SCAN left them after a search in PBEsol, and corrected for its size, with r²SCAN's changes of energy in a larger supercell of 190 atoms", "program": "VASP 6.6.1, with our DFT code for the band gap and the permittivities, and pydefect 0.10.1 for the correction", "known_error": "Twenty donors' levels were 0.13 eV from measured ones on average, but the eight deeper than 0.1 eV were 0.3 off and the worst 1.2; those tests had no larger supercell and no relaxation in the hybrid."}, "notes": ["Only the nearest neighbours are listed, so longer bonds may be left out. An element's sites are numbered in the order in which the structure lists them.", "The remaining notes are on the crystal's structure and ground state.", "A real form can lie above another if it is made at high pressure or temperature. DFT can also misrank two forms, as r²SCAN puts rutile above anatase, and hcp Co above bcc.", "The gap in r²SCAN is typically 20 to 30% too narrow, by our tests."], "caution": "Some of these results are doubtful; see the notes after them.", "structure": {"cell": {"a": 11.809, "b": 2.91, "c": 5.62, "beta": 104.05}, "sites": [["Al", "4i", 0.0904, 0, 0.2957], ["Al", "4i", 0.342, 0, 0.1828], ["O", "4i", 0.1606, 0, 0.6089], ["O", "4i", 0.1735, 0, 0.067], ["O", "4i", 0.4952, 0, 0.7573]], "relaxed_in": "r²SCAN", "starting_structure": "a measured one from the Crystallography Open Database"}, "values": {"host_band_gap_eV": 6.58, "stable_charges": [1, 0], "further_charges_may_be_stable": true, "transition_levels": [{"charges": "+1/0", "above_valence_band_eV": null, "below_conduction_band_eV": null}]}, "ground_state": {"method": "r²SCAN", "program": "our DFT code", "energy_above_hull_meV_per_atom": 21, "magnetic_order": "none"}, "notes_on_the_results": {"notes": ["Charges from +1 to −1 were calculated, in a supercell of 100 atoms whose images lie 10.2 Å apart. There, at one mean-value k-point, away from Γ, VASP relaxed 36 defect structures with PBEsol, and then, with r²SCAN, the best at each charge that the defect held. A relaxation stops, often at its first step in the second functional, once it is predicted to gain under 4 meV more in the first or 8 meV in the second, and that gain is counted. One that runs out of steps may have up to 50 meV left. The size correction (after Kumagai and Oba) uses a static permittivity of 8.0 to 8.5 by axis. Each of three sites of O had its own search through the charges. The numbers here are for the site O1, on which the defect costs least in r²SCAN, to within 0.05 eV, at a charge of 0.", "VASP then relaxed the perfect cell and three of the defect's structures in HSE06, on the same lattice. The perfect cell's atoms hardly moved. The valence-band top is the perfect cell's highest level, moved by r²SCAN's step from its k-point to the true top. The gap of 6.58 eV is HSE06's by our DFT code on r²SCAN's structure, plus the 0.02 eV by which relaxing widened it at the cell's k-point.", "With r²SCAN, VASP also relaxed the states that are stable or nearly so in a larger supercell, of 190 atoms whose images lie 12.9 Å apart, and corrected them likewise. That changed their energies by −0.01 eV at +1 and −0.04 eV at 0. HSE06 wasn't run in that cell, and its energies at those charges are given the same changes.", "As the Fermi level rises through the gap, the defect's charge goes from +1 to 0. (+1/0) isn't settled: at a charge of 0, the study in r²SCAN, with self-interaction taken out, traps its electron, and the hybrid binds it less than that study does, and by under 0.6 eV if at all, starting from a structure from that study. Whatever that state's energy, the charges +1 and −1 cross 6.56 eV above the valence-band top and 0.02 eV below the conduction-band bottom, so the donor level is at least that deep. It isn't known whether the defect can turn negative.", "Counting from the valence-band top, the study from r²SCAN's energies, in HSE06's gap of 6.56 eV on r²SCAN's structure, has (+1/0) at 5.50 eV. That study's energy at a charge of 0 isn't plain r²SCAN's, whose self-interaction tends to spread a carrier. The trapped electron's energy is taken from its orbital, as calculated in the same structure without that carrier. Not all of that study's levels are settled.", "At a charge of +1, it has 3 Al at 2.23 to 2.31 Å, where O had 3 Al at 1.75 to 1.87 Å, and lies 0.4 Å off the site.", "The defect's own relaxation in HSE06 gained 0.01 eV at +1 and 0.02 eV at −1. With self-interaction taken out, the study in r²SCAN traps an electron 1.06 eV from the conduction-band bottom, at a charge of 0. Methods can differ by half an eV or more on such a carrier, even on one structure.", "At a charge of −1 the extra electrons spread widely from each of the search's usual starting structures that settled in PBEsol, whose conduction band lies too low. So four distorted starting structures were relaxed again at a k-point where that band lies 0.87 eV higher. The lowest structure that kept those electrons localised was relaxed in r²SCAN at the usual k-point, and kept them there too.", "The levels on the other sites are only for information, and are from r²SCAN's energies in the first supercell, counted from HSE06's valence-band top. On O2 it costs 0.51 eV more in mid-gap, and has (+1/0) shallow, about 0.077 eV from the conduction-band bottom by a hydrogen-like model. On O3 it costs 1.08 eV more in mid-gap, and has (+1/0) not settled. So a lower state on another site may have been missed.", "These further numbers aren't settled. A state at a charge of 0 isn't counted, since a carrier is bound less than in r²SCAN with its self-interaction taken out. If it is counted, then by HSE06's own states, at +1, 0 and −1, (+1/0) lies 0.23 eV below the conduction-band bottom.", "No starting structure put a second electron into the first one's distortion, so a state with two may lie lower than any here, which would deepen its level or add one.", "HSE06 often makes so wide a gap too narrow, by a few tenths of an eV or, in the widest, by over 2 eV, so levels may lie further from one edge or both than is given, and one just inside the true gap may be missed.", "The remaining notes are on the crystal's structure and ground state.", "The crystal lies 21 meV per atom above another structure of this formula, a measured one (COD 2300448) in space group R-3c."]}, "run_times": {"this_property": ["Our DFT code, r²SCAN single point (10 atoms, 96 k-points): 4 s on 4 vCPUs (AMD EPYC 9R45).", "Our DFT code, HSE06 single point with band energies (10 atoms, 80 k-points, bands at 3 k-points): 26 s on 16 vCPUs (AMD EPYC).", "Our DFT code, r²SCAN single point with band energies (10 atoms, 200 k-points, bands at 4 k-points): 7 s on 4 vCPUs (AMD EPYC).", "Our DFT code, r²SCAN DFPT Γ-point phonons, permittivity and Born charges with their ground state (10 atoms, 96 k-points, further k-points of its own for the field's response): 26 s on 4 vCPUs (Intel Xeon 6975P-C).", "pydefect, finite-size charge corrections, 46 runs: 2 to 4 s each on 4 vCPUs, summing to 1.7 min.", "Its runs, timed or not, include those on the perfect crystal, and the semilocal search for the defect's structures."]}}